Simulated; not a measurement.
{"formula": "LiSO3F", "space_group": "C2/m", "property": "Seebeck coefficient against doping and temperature", "of": {"carriers": "holes"}, "method": {"name": "Boltzmann equation at a constant relaxation time, on r²SCAN's bands with spin–orbit coupling and without rVV10", "program": "The DFT code and BoltzTraP2 26.3.1", "known_error": "In our only tests with gaps over 1 eV in r²SCAN, on three oxides and TiCoSb, whose gaps reach 2.2 eV, it fell short of all 14 measured coefficients, typically by a third."}, "notes": ["BoltzTraP2 interpolated the bands from 142 k-points that symmetry leaves distinct, and misses further points near the edges by about 1 meV.", "Each mass is that of one parabolic band with as many holes and the same conductivity or Seebeck coefficient.", "The values without an axis are for grains of all orientations side by side. In so low a symmetry the axes are the conductivity's principal ones, which are found anew at each doping and temperature.", "While one sign of carrier conducts, the coefficient depends on how the relaxation time changes with energy, and not on its length. The second set of values has scattering in proportion to the density of states, which in doped crystals missed measurements by more, nearly always falling short, and sometimes had the wrong sign.", "Doping only moves the Fermi level in the static crystal's bands, which is crude at 10²¹ per cm³. Phonon drag and polarons are left out, and whether the crystal can be so doped or so heated isn't calculated.", "The remaining notes are on the crystal's structure and ground state.", "The gap in r²SCAN+rVV10 is typically 20 to 30% too narrow, by our tests."], "caution": "Some of these results are doubtful; see the notes after them.", "structure": {"cell": {"a": 8.436, "b": 7.458, "c": 4.649, "beta": 92.42}, "sites": [["Li", "4g", 0, 0.1929, 0], ["S", "4i", 0.2915, 0, 0.2948], ["O", "4i", 0.1248, 0, 0.1994], ["O", "8j", 0.1267, 0.3361, 0.7642], ["F", "4i", 0.2839, 0, 0.6321]], "relaxed_in": "r²SCAN+rVV10", "starting_structure": "a measured one from the Crystallography Open Database"}, "values": {"net_doping_per_cm3": [1e+18, 1e+19, 1e+20, 1e+21], "seebeck_coefficient_microvolt_per_K": {"300 K": [735, 537, 340, 151], "600 K": [810, 612, 414, 217], "900 K": [842, 644, 445, 246]}, "seebeck_coefficient_with_scattering_by_density_of_states_microvolt_per_K": {"300 K": [674, 476, 279, 93], "600 K": [765, 566, 368, 173], "900 K": [809, 611, 412, 214]}, "seebeck_coefficient_by_axis_microvolt_per_K": {"best conducting": {"300 K": [731, 533, 336, 145], "600 K": [794, 596, 398, 199], "900 K": [823, 625, 426, 226]}, "second": {"300 K": [730, 532, 335, 144], "600 K": [793, 594, 396, 196], "900 K": [821, 622, 424, 292]}, "third": {"300 K": [755, 557, 360, 179], "600 K": [861, 663, 465, 271], "900 K": [887, 689, 490, 223]}}, "conductivity_over_relaxation_time_1e18_per_ohm_m_s": {"300 K": [0.0027, 0.026, 0.26, 2.2], "600 K": [0.0013, 0.013, 0.13, 1.1], "900 K": [0.00082, 0.0082, 0.081, 0.76]}, "conductivity_over_relaxation_time_by_axis_1e18_per_ohm_m_s": {"best conducting": {"300 K": [0.0034, 0.034, 0.33, 2.7], "600 K": [0.0015, 0.015, 0.15, 1.3], "900 K": [0.00089, 0.0089, 0.088, 0.8]}, "second": {"300 K": [0.0031, 0.031, 0.31, 2.5], "600 K": [0.0014, 0.014, 0.14, 1.2], "900 K": [0.00081, 0.0081, 0.08, 0.74]}, "third": {"300 K": [0.0014, 0.014, 0.14, 1.2], "600 K": [0.00095, 0.0094, 0.094, 0.9], "900 K": [0.00076, 0.0076, 0.076, 0.73]}}, "fermi_level_below_the_valence_band_top_eV": {"300 K": [-0.17, -0.11, -0.05, 0.02], "600 K": [-0.4, -0.28, -0.16, -0.04], "900 K": [-0.65, -0.47, -0.29, -0.11]}, "conductivity_mass_in_electron_masses": {"300 K": [11, 11, 11, 13], "600 K": [22, 22, 22, 25], "900 K": [34, 34, 35, 37]}, "seebeck_mass_in_electron_masses": {"300 K": [6.5, 6.5, 6.5, 6.1], "600 K": [5.8, 5.8, 5.8, 5.5], "900 K": [5.0, 5.0, 4.9, 4.7]}, "highest_power_factor_over_relaxation_time_1e10_W_per_m_K2_s": {"300 K": 5.1, "600 K": 5.4, "900 K": 4.6}, "doping_at_that_power_factor_per_cm3": {"300 K": 7e+20, "600 K": 1e+21, "900 K": 1e+21}, "seebeck_coefficient_at_that_power_factor_microvolt_per_K": {"300 K": 184, "600 K": 217, "900 K": 246}, "gap_of_these_bands_eV": 6.91}, "ground_state": {"method": "r²SCAN+rVV10", "program": "dft", "energy_above_hull_meV_per_atom": 0, "magnetic_order": "none"}, "notes_on_the_results": {"notes": ["The holes are so heavy that they may hop rather than move in bands, which the calculation assumes.", "The bands have a gap of 6.91 eV, against a gap of 6.91 eV without spin–orbit coupling.", "Within 0.3 eV of their top, the valence bands have maxima at Γ (one valley) and at the zone-boundary point k = (0, 0, 0.5) (one valley, 0.14 eV lower). Here k is in the reciprocal axes of the conventional cell. Valleys with a barrier of under 15 meV between them count as one.", "The highest power factor is sought among the dopings of 10¹⁷ to 10²¹ per cm³ that give the coefficient the carriers' own sign, and leave the Fermi level within 0.5 eV of the gap. At 600 and 900 K it is still rising at one of those limits.", "The remaining notes are on the crystal's structure and ground state.", "Its volume ends 10% smaller and its cell's c ends 7% shorter than in the measured structure from which it began. The calculation leaves out thermal and zero-point expansion."]}, "run_times": {"this_property": ["r²SCAN single point, 2 runs (12 atoms): 6 s (64 k-points) and 13 s (288 k-points) on 4 vCPUs (AMD EPYC).", "r²SCAN single point with band energies (12 atoms, 64 k-points, bands at 129 k-points): 7 s on 16 vCPUs (AMD EPYC).", "r²SCAN single point with band energies (12 atoms, 64 k-points, bands at 5 k-points): 6 s on 4 vCPUs (AMD EPYC).", "r²SCAN+SOC single point with band energies, 3 runs (12 atoms, 64 k-points): from 6 s (bands at 5 k-points) to 14 s (bands at 89 k-points) on 16 vCPUs (AMD EPYC), summing to 33 s.", "BoltzTraP2, band interpolation and Boltzmann transport (12 atoms, 7 bands, 142 irreducible k-points): 6 s on 4 vCPUs (Intel Xeon).", "BoltzTraP2, band interpolation and search for valleys (12 atoms, 7 bands, 142 irreducible k-points): 3 s on 4 vCPUs (Intel Xeon).", "Together these used 13 vCPU-minutes."]}}